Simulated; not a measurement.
{"formula": "RbMoBr6", "space_group": "C2/c", "property": "relaxed structure and formation energy", "method": {"name": "r²SCAN+U+rVV10 (U = 2.7 eV on Mo)", "program": "dft", "known_error": "On oxides and halides with a U in our tests, it missed measured formation enthalpies by 0.03 eV per atom and volumes by 2% on average. Its competing phases and elements may have used any of our builds. Put on one zero, their energies agreed within 0.13 meV per atom in nine of ten, but about one magnetic run in fifty ended in another state."}, "notes": ["A learned potential took the relaxation's first steps, and DFT finished it. No distortion of lower symmetry was looked for, except any that an order of spins or orbitals brings, so the crystal may be unstable against one.", "The hull is built from a list of measured and predicted phases of these elements, in the same method. Most of those were relaxed by a learned potential and then loosely by DFT, which in a few left the potential's cell as it was.", "The energies of the metals with a U, and of O₂, F₂ and Cl₂, each have a shift that is fitted to measured formation enthalpies.", "A label such as Br1 counts that element's sites, in the structure's order.", "The formation energy is relative to bcc Rb, Mo's fitted energy and solid Br₂.", "Our list of phases has no other structure of this formula, so none was compared.", "r²SCAN+U+rVV10 can choose the wrong magnetic order, or give one to a crystal that really has none."], "caution": "Some of these results are doubtful; see the notes after them.", "values": {"formation_energy_eV_per_atom": -0.867, "energy_above_hull_meV_per_atom": 112, "band_gap_eV": 0.24, "gap_is_direct": true, "least_direct_gap_eV": 0.24, "density_g_per_cm3": 4.2, "volume_Å3_per_atom": 32.64, "magnetic_order": "ferromagnetic", "kind_of_order_is_decided_in_this_method": false, "net_moment_μB_per_formula_unit": 1.0, "dimensions_of_bonding": 3, "is_polar": false, "nearest_neighbours_Å": {"Mo–Br": 2.48, "Rb–Br": 3.42}, "neighbours": {"Rb": "10 Br at 3.42 to 3.55 Å", "Mo": "6 Br (2 at 2.48, 2 at 2.53 and 2 at 2.54 Å) [MoBr₆ octahedron]", "Br1": "1 Mo at 2.48 Å and 1 Rb at 3.50 Å", "Br2": "1 Mo at 2.53 Å and 2 Rb at 3.45 and 3.55 Å", "Br3": "1 Mo at 2.54 Å and 2 Rb at 3.42 and 3.54 Å"}, "lowest_mixture_of_other_formulas": [{"formula": "MoBr3", "space_group": "R-3", "share_of_atoms": 0.5, "formation_energy_eV_per_atom": -0.895, "structure_is_by_analogy": true}, {"formula": "RbBr3", "space_group": "Pnma", "share_of_atoms": 0.5, "formation_energy_eV_per_atom": -1.063, "structure_is_by_analogy": true}], "energy_above_that_mixture_meV_per_atom": 112}, "structure": {"cell": {"a": 10.276, "b": 8.555, "c": 11.997, "beta": 98.05}, "sites": [["Rb", "4e", 0, 0.0083, 0.25], ["Mo", "4c", 0.25, 0.25, 0], ["Br", "8f", 0.0273, 0.332, 0.9134], ["Br", "8f", 0.1752, 0.0297, 0.5166], ["Br", "8f", 0.1919, 0.3171, 0.1933]], "relaxed_in": "r²SCAN+U+rVV10 (U = 2.7 eV on Mo)", "before_relaxation": {"source": "a calculated one from the Alexandria database", "space_group": "C2/c", "cell": {"a": 10.699, "b": 9.215, "c": 12.31, "beta": 96.75}, "sites": [["Rb", "4e", 0, 0.0011, 0.25], ["Mo", "4c", 0.25, 0.25, 0], ["Br", "8f", 0.0318, 0.3211, 0.9262], ["Br", "8f", 0.1816, 0.0117, 0.5151], ["Br", "8f", 0.1992, 0.3005, 0.1926]]}}, "notes_on_the_results": {"notes": ["The magnetic order is undecided, since the lowest states are too close to rank with confidence.", "Occupations of the d shells' natural orbitals, out of 1 for each spin, with U = 2.7 eV on Mo: Mo, majority 0.99, 0.55, 0.53, 0.49, 0.43 and minority 0.46 × 2, 0.24 × 2, 0.17.", "The electrons with a U may settle in several states, and this is the lowest that a search found in this cell.", "The band gap is direct, at Γ. Both edges of the gap belong to the majority spin.", "The gap in r²SCAN+U+rVV10 may be too narrow, but a U on Mo or W can also open a gap in a crystal that is really a metal."]}, "run_times": {"relaxation_and_ground_state": ["The learned potential PET-MAD, first guess at the structure, which DFT may not use (16 atoms): 10 s on 4 vCPUs (AMD EPYC).", "r²SCAN+U+rVV10 single point, 13 runs (16 atoms): from 19 s (24 k-points, light settings) to 39 s (18 k-points, spin-polarised) on 4 vCPUs (Intel Xeon), summing to 6.8 min.", "r²SCAN+U+rVV10 single point, 23 runs (spin-polarised): from 10 s (16 atoms, 30 k-points, light settings) to 91 s (32 atoms, 50 k-points) on 16 vCPUs (Intel Xeon), summing to 12 min.", "r²SCAN+U+rVV10 search for the lowest filling of the orbitals, 2 runs (16 atoms, 9 k-points, spin-polarised, light settings): 53 s to 8.8 min each on 4 vCPUs (Intel Xeon).", "r²SCAN+U+rVV10 relaxation (16 atoms, 48 k-points, spin-polarised, 7 steps): 58 s on 16 vCPUs (Intel Xeon).", "r²SCAN+U+rVV10 single point with band energies, 2 runs (16 atoms, 100 k-points, spin-polarised): 19 s (bands at 22 k-points) and 35 s (bands at 87 k-points) on 16 vCPUs (Intel Xeon).", "Together these used 4.7 vCPU-hours."]}}